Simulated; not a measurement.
{"formula": "ZrTiZn17", "space_group": "R3m", "property": "relaxed structure and formation energy", "method": {"name": "r²SCAN", "program": "dft", "known_error": "On alloys and other crystals with few anions or none in our tests, it missed measured formation enthalpies by 0.05 eV per atom and volumes by 1.5% on average. Its competing phases and elements may have used any of our builds. Put on one zero, their energies agreed within 0.13 meV per atom in nine of ten, but about one magnetic run in fifty ended in another state."}, "notes": ["A learned potential took the relaxation's first steps, and DFT finished it. No distortion of lower symmetry was looked for, except any that an order of spins or orbitals brings, so the crystal may be unstable against one.", "The hull is built from a list of measured and predicted phases of these elements, in the same method. Most of those were relaxed by a learned potential and then loosely by DFT, which in a few left the potential's cell as it was.", "In our tests the cohesive energies of 22 transition metals missed by 0.4 eV per atom on average, and a compound carries its elements' errors in proportion.", "The states at the Fermi level are averaged over about 0.1 eV.", "A label such as Zn1 counts that element's sites, in the structure's order.", "The formation energy is relative to ω-Zr (lower in r²SCAN than its usual form), ω-Ti (lower in r²SCAN than its usual form) and hcp Zn.", "Our list of phases has no other structure of this formula, so none was compared."], "caution": "Some of these results are doubtful; see the notes after them.", "structure": {"cell": {"a": 8.67, "c": 12.767}, "sites": [["Zr", "3a", 0, 0, -0.0014], ["Ti", "3a", 0, 0, 0.3366], ["Zn", "3a", 0, 0, 0.5624], ["Zn", "3a", 0, 0, 0.7645], ["Zn", "9b", 0.1635, 0.8365, 0.15], ["Zn", "9b", 0.1696, 0.8304, 0.5013], ["Zn", "9b", 0.1755, 0.8245, 0.8471], ["Zn", "18c", 0.0296, 0.3596, 0.3327]], "relaxed_in": "r²SCAN", "before_relaxation": {"source": "a calculated one from the Alexandria database", "space_group": "R3m", "cell": {"a": 8.791, "c": 12.931}, "sites": [["Zr", "3a", 0, 0, 0], ["Ti", "3a", 0, 0, 0.3381], ["Zn", "3a", 0, 0, 0.5619], ["Zn", "3a", 0, 0, 0.764], ["Zn", "9b", 0.1682, 0.8318, 0.1474], ["Zn", "9b", 0.1736, 0.8264, 0.5033], ["Zn", "9b", 0.1821, 0.8179, 0.8482], ["Zn", "18c", 0.0304, 0.36, 0.3332]]}}, "values": {"formation_energy_eV_per_atom": -0.129, "energy_above_hull_meV_per_atom": 25, "cohesive_energy_eV_per_atom": 1.99, "band_gap_eV": 0.0, "states_at_fermi_level_per_eV_per_atom": 0.3, "unenhanced_sommerfeld_coefficient_mJ_per_K2_per_mol_of_atoms": 0.7, "density_g_per_cm3": 7.5, "volume_Å3_per_atom": 14.58, "magnetic_order": "antiferromagnetic", "kind_of_order_is_decided_in_this_method": true, "net_moment_μB_per_formula_unit": 0.0, "dimensions_of_bonding": 3, "is_polar": true, "nearest_neighbours_Å": {"Zn–Zn": 2.44, "Ti–Zn": 2.88, "Zr–Zn": 2.99}, "neighbours": {"Zr": "19 Zn at 2.99 to 3.32 Å", "Ti": "19 Zn at 2.88 to 3.42 Å", "Zn1": "13 Zn at 2.58 to 2.96 Å and 1 Ti at 2.88 Å", "Zn2": "13 Zn at 2.58 to 2.93 Å and 1 Zr at 2.99 Å", "Zn3": "9 Zn at 2.44 to 2.74 Å, 1 Zr at 3.12 Å and 2 Ti at 3.16 and 3.42 Å", "Zn4": "10 Zn at 2.51 to 2.66 Å, 1 Zr at 3.23 Å and 1 Ti at 3.30 Å [icosahedron]", "Zn5": "9 Zn at 2.44 to 2.84 Å, 1 Ti at 3.10 Å and 2 Zr at 3.27 and 3.32 Å [distorted icosahedron]", "Zn6": "10 Zn at 2.51 to 2.96 Å, 1 Ti at 3.00 Å and 1 Zr at 3.04 Å"}, "lowest_mixture_of_other_formulas": [{"formula": "ZrZn12", "space_group": "I4/mmm", "share_of_atoms": 0.684, "formation_energy_eV_per_atom": -0.151, "structure_is_from": "Alexandria"}, {"formula": "Ti5Zn39", "space_group": "C2/m", "share_of_atoms": 0.24, "formation_energy_eV_per_atom": -0.119, "structure_is_by_analogy": true}, {"formula": "TiZn2", "space_group": "P6_3/mmc", "share_of_atoms": 0.076, "formation_energy_eV_per_atom": -0.29, "structure_is_from": "the Materials Project"}], "energy_above_that_mixture_meV_per_atom": 25}, "notes_on_the_results": {"notes": ["Only some starts reach its moments, and DFT often gives such a metal moments that the real one lacks, so this one's may not be real."]}, "run_times": {"relaxation_and_ground_state": ["The learned potential PET-MAD, first guess at the structure, which DFT may not use (19 atoms): 12 s on 4 vCPUs (AMD EPYC).", "r²SCAN single point, 7 runs (19 atoms): from 12 s (112 k-points, light settings) to 26 s (112 k-points, spin-polarised, light settings) on 4 vCPUs (AMD EPYC), summing to 2.4 min.", "r²SCAN single point, 7 runs: from 24 s (19 atoms, 400 k-points) to 86 s (38 atoms, 64 k-points, spin-polarised, light settings) on 16 vCPUs, summing to 4.8 min.", "r²SCAN relaxation, 4 runs: from 16 s (19 atoms, 175 k-points, 4 steps) to 72 s (38 atoms, 108 k-points, spin-polarised, 4 steps) on 16 vCPUs, summing to 3.4 min.", "r²SCAN single point with band energies (38 atoms, 200 k-points, bands at 60 k-points, spin-polarised): 3.4 min on 16 vCPUs (Intel Xeon).", "Together these used 3.3 vCPU-hours."]}}